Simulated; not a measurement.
{"formula": "Ta3NbGa2C2", "space_group": "P3m1", "property": "optical response and colour of a metal", "method": {"name": "r²SCAN", "program": "dft", "known_error": "In our tests on 21 metals, its reflectance near 633 nm missed the measured one by 4 percentage points in the median, but by 19 to 28 in copper, TiN and AuAl₂, and in an earlier test by 38 in VN."}, "notes": ["The spectrum is that of independent particles, without local fields or spin–orbit coupling. The free electrons' damping isn't calculated, but taken as 0.1 eV. The transitions between bands are smeared by 0.1 eV, and their lifetimes, which would smooth peaks and dips, are left out.", "A reflectance is a flat surface's at normal incidence, and the colour is that of its mirror reflection in daylight. They and ε are means over polarisations. The film is free-standing and has that mean ε, and the sunlight is AM1.5G. The sphere is far smaller than the wavelength, and a value for a range is a mean over photon energy. The dip is the lowest clear local minimum from 390 to 750 nm, and its place is only rough.", "The lowest plasmon is taken as the first energy at which ε₁ rises through zero with an ε₂ under 2, or under 5 if that zero is sharp. The strongest peak of energy loss can lie far higher. Over 8 eV ε₁ often grazes zero, so the plasmon can be many eV wide, and another zero could have counted. Its energy hasn't been tested against measurement."], "values": {"unscreened_plasma_energy_of_free_electrons_eV": 4.84, "least_unscreened_plasma_energy_over_polarisations_eV": 2.82, "polarisation_of_plasmon_and_onset": "across c", "lowest_plasmon_eV": 21.01, "interband_onset_eV": null, "reflectance_percent": {"450 nm": 48, "550 nm": 46, "633 nm": 47, "650 nm": 48}, "permittivity_at_633_nm": {"ε1": 6.2, "ε2": 16}, "dip_in_reflectance": {"wavelength_nm": 520, "reflectance_percent": 46}, "interband_ε2": {"0.5 eV": 28, "0.75 eV": 25, "1 eV": 23, "1.25 eV": 22, "1.5 eV": 22, "2 eV": 16, "3 eV": 18, "5 eV": 9.7}, "colour_CIELAB": {"L*": 74, "a*": 2, "b*": -2, "C*": 3}, "sunlight_absorbed_by_an_opaque_piece_percent": 46, "daylight_through_a_10_nm_film_percent": 26, "width_of_hyperbolic_range_eV": 0.0, "absorption_of_a_small_sphere_in_water_um2_per_um3": {"400 to 700 nm": 12, "700 to 1350 nm": 5.7}, "mean_interband_ε2_from_800_to_2500_nm": 24}, "structure": {"cell": {"a": 3.114, "c": 13.563}, "sites": [["Ta", "1a", 0, 0, 0], ["Ta", "1a", 0, 0, 0.318], ["Ta", "1b", "1/3", "2/3", 0.499], ["Nb", "1b", "1/3", "2/3", 0.8188], ["Ga", "1a", 0, 0, 0.6588], ["Ga", "1b", "1/3", "2/3", 0.159], ["C", "1c", "2/3", "1/3", 0.4086], ["C", "1c", "2/3", "1/3", 0.9106]], "relaxed_in": "r²SCAN", "starting_structure": "a calculated one from the Open Quantum Materials Database"}, "ground_state": {"method": "r²SCAN", "program": "dft", "energy_above_hull_meV_per_atom": 9, "magnetic_order": "none"}, "notes_on_the_results": {"notes": ["The free electrons' plasma energy is 4.84 eV (5.6 across c and 2.8 along c). The plasmon is given for light polarised across c, where the crystal conducts best. That polarisation's ε₁ first rises through zero at 1.33 eV, but with an ε₂ of 24 that is too damped to count as a plasmon. The lowest zero that is sharp, or has little loss, is the plasmon at 21.01 eV.", "Up to 8 eV, the mean ε₂ of the transitions between bands has local peaks of 19 at 2.7 eV and 13 at 5.6 eV. For light polarised across c, the ε₂ of the transitions between bands is already over 1 at 0.3 eV, the lowest energy that is looked at, so no onset is given. A clear window, in which it stays under 1 just above the plasmon, is looked for only where the plasmon lies under 5 eV.", "The absorption of a small sphere of it in water has no strong, clear peak between 0.5 and 5 eV, but rises to 42 μm² per μm³ by 5 eV. The sphere's plasmon needs ε₁ near −3.5 and a small ε₂.", "From 5.60 eV to 7.30 eV, ε₁ is negative for one polarisation and positive for another, and that is the widest of several such stretches. But to count as hyperbolic it has to be larger in size than ε₂ in both, and no such range is 0.05 eV wide. Within that stretch it comes nearest at 6.00 eV, where ε is −2.6 + 11i across c and 3.3 + 10i along c."]}, "run_times": {"this_property": ["r²SCAN single point with independent-particle optics (8 atoms, 784 k-points, 100 bands, k·p interpolation between the k-points): 1.8 min on 4 vCPUs (AMD EPYC)."]}}